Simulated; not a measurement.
{"formula": "FeAsP", "space_group": "P2/m", "property": "band gap", "method": {"name": "HSE06, without phonons or spin–orbit coupling, but for the values that name the coupling", "program": "dft", "known_error": "In our tests on eight compounds of Cr, Fe, Co or Ni without moments, HSE06's gap was always wider than the measured one, by 0.5 to 2.3 eV, about as much as it lay above plain r²SCAN's."}, "notes": ["If this gap lies between the filled and the empty d levels of Fe, HSE06 may overstate it, since in pyrite it sets such levels over 1 eV farther apart than GW does (Zhang and Jiang, 2021, Front. Chem. 9, 747972).", "HSE06's band edges were sought on its k-mesh, at points where the ground state's bands lie at or near their edges, and where its own levels pointed to a narrower gap. So a place that symmetry doesn't fix is usually taken from those bands, and is only rough.", "Coordinates of k are in the reciprocal axes of the conventional cell.", "The remaining notes are on the crystal's structure and ground state.", "r²SCAN puts the magnetic metals Cr, Fe and Co too low in energy beside many of their compounds, so one that has been made can seem unstable, most of all where that element is among its competing phases."], "caution": "The crystal's structure or ground state is in some doubt; see the notes after the results.", "structure": {"cell": {"a": 5.091, "b": 2.802, "c": 5.808, "beta": 91.38}, "sites": [["Fe", "1a", 0, 0, 0], ["Fe", "1h", 0.5, 0.5, 0.5], ["As", "2m", 0.1786, 0, 0.6386], ["P", "2n", 0.3274, 0.5, 0.1301]], "relaxed_in": "r²SCAN", "starting_structure": "a calculated one from the Open Quantum Materials Database"}, "values": {"band_gap_eV": 1.18, "gap_type": "indirect", "valence_top_at": "zone-boundary point k = (0.5, 0.5, −0.5)", "conduction_bottom_at": "near k = (0, 0.27, 0)", "least_direct_gap_eV": 1.73, "least_direct_gap_at": "zone-boundary point k = (0, 0.5, 0.5)", "band_gap_with_spin_orbit_eV": 1.18}, "ground_state": {"method": "r²SCAN", "program": "dft", "energy_above_hull_meV_per_atom": 62, "band_gap_eV": 0.45, "magnetic_order": "none"}, "notes_on_the_results": {"notes": ["Spin–orbit coupling doesn't change the gap in r²SCAN on this structure, and so is taken not to change HSE06's.", "The remaining notes are on the crystal's structure and ground state.", "Another structure of this formula, one from Alexandria in space group Pmn2_1, lies 31 meV per atom below the crystal."]}, "run_times": {"this_property": ["HSE06 single point with band energies (6 atoms, 200 k-points, bands at 8 k-points): 17 s on 16 vCPUs (AMD EPYC).", "r²SCAN+SOC single point with band energies (6 atoms, 168 k-points, with a search for the band edges over many further k-points): 8 s on 16 vCPUs (AMD EPYC).", "Together these used 6.7 vCPU-minutes.", "Of these, the runs added for a study of the band edges with spin–orbit coupling (methods run: r²SCAN+SOC) used 2.1 vCPU-minutes.", "A calculation may also rest on runs that weren't added for it."]}}